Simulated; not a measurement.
{"film": "amorphous In–Ga–Zn oxide (In:Ga:Zn = 2:1:2)", "defect": "an added water molecule", "series": "Water molecules in amorphous In–Ga–Zn oxide (In:Ga:Zn = 2:1:2), from site to site", "method": "Plane-wave PAW DFT in our DFT code, at the one k-point (¼, ¼, ¼) and at the film's own fixed lattice. r²SCAN found the structures, with the middle of a smooth cutoff at 330 eV in the searches and then at 540 eV. HSE06, DD-PBE0 and HISS are single points at those structures, at 510 eV. DD-PBE0 has 1/ε∞ = 0.265 of exact exchange, by the film's calculated ε∞, and HISS is a double range-separated hybrid. An even number of electrons was relaxed without spin, and then tested for a lower magnetic state in r²SCAN, but not in the hybrids. \"HSE06, relaxed\" is no single point, but has each structure converged again in HSE06. At each charge DFT relaxed starting structures about the site. Where a first round of those gave a form of the wanted sort, with an even number of electrons, a learned potential proposed more. The lowest form of that sort was taken, which needn't be the lowest in the cell. Where hops were searched, it then settled, step by step, into any lower minimum that it reaches with its charge kept, either over less than 0.2 eV or, if that minimum is no hop away, by a way no higher than its lowest hop. The film wasn't annealed about it. Only the neutral molecule was searched, whole or split into two hydroxyls. For those, each H in turn was also tried on every O within 6 Å of the chosen one, so they needn't be neighbours. The first starts lay within about 3.5 Å of the chosen O, and were followed wherever they relaxed to. No dispersion correction was added, which would lower a molecule's energy in the film. Its turning and rattling are treated as harmonic vibrations, which is crude in a wide void. A formation energy counts from the free molecule at rest. The edges are from a 2×2×2 mesh through Γ. Electrons that spread over more than a quarter of the atoms are the band's, and give no value. Atoms' charges and spins, lengths and harmonic wavenumbers are r²SCAN's, the last with all but the defect's own atoms held. A free energy adds the ideal gases, those atoms' modes and an O₂'s spin states, less the chosen O's three modes for each O of the film that those atoms include or replace, and no other change in the film's vibrations or edges. To see whether the glass itself had relaxed, each of r²SCAN's forms was undone and relaxed, which can miss a gain. A form one hop away wasn't, and may include one. It's the end of a hop that was recorded, and others may end lower. In, Ga and Zn count as bonded to O, F or N within 2.65, 2.35 and 2.5 Å, and to Cl within 0.35 more. Two anions are bonded within 2.1 Å, or 2.3 with Cl. A metal's count of O leaves out an added O₂. Its bond to O is broken or made if it passes that length by 0.15 Å on both sides. Coordinates are in Å from the middle of the defect's anions, or from the O that has most of a lone hole, as are a form's distances to the chosen site and to other forms. The film's change leaves out any atom that is added or taken out, with its bonds.", "film's_making": "The film is modelled by 7 cubic, periodic and stoichiometric cells of 161 atoms, with no surface and no hydrogen of their own. A learned potential cooled each from a melt, at 10 K/ps from 1,900 to 700 K, at no pressure. 1 more of this film's cells was dropped for beginning to crystallise. r²SCAN relaxed the cells to zero pressure, though a cube keeps a shear stress of about 1 GPa, and aged them: it put a vacancy (neutral, and +2) or a proton at each O, or a hydride beside each metal atom, relaxed, undid that and relaxed again, and kept any form that was over 0.04 eV lower with no O–O or metal–metal bond. A wider search can still find lower ones. A sputtered or ALD film isn't made so, and its structure may differ.", "known_errors": "At 30 sites of ten such defects in three compositions, r²SCAN's search was repeated with up to twice the starts and other random shakes. Of their 55 forms, 51 kept their energy within 0.05 eV. The other four differed by 0.3 to 0.5 eV (20 to 35% of r²SCAN's mean gap), two each way, so a search can miss a lower form. In cells four times as large, relaxed again in r²SCAN at the lower cutoff and with no new search, 55 formation energies moved by 0.13 eV, and 39 levels by 0.12 (root mean squares; both about 9% of that gap). Those of charged added O, of two holes and of two trapped electrons moved by up to 0.5. At the same structures, 16 r²SCAN levels differed in VASP by 0.04 eV, and 47 formation energies by 0.08 (root mean squares; 3 and 6% of that gap).", "lab_check": "No energy or level of this defect in an amorphous film was compared with a measurement, so those and their trends with composition are unchecked. In crystals, the enthalpies of making Zn(OH)₂, GaOOH and In(OH)₃ from their metals' oxides and water vapour were compared with measured ones, at 298 K and with r²SCAN's harmonic modes. HSE06's were 20% off (0.14 eV for each H₂O; a root mean square), within our bar of 0.2 eV, DD-PBE0's 19%, HISS's 18% and r²SCAN's 6%. HSE06's changes between metals were off by 97% of the measured changes (0.2 eV), which misses our bar of 50%, mostly as it binds GaOOH's water too weakly. The other hybrids' were about as far off, and r²SCAN's by 25%.", "cell": {"atoms": "In28 Ga14 Zn28 O91", "side_Å": 12.72, "film's_density_g/cm³": 6.03}, "site": "cell 4, site 116, an O that was chosen beside its cell's widest void", "cell's_gap_eV": {"r²SCAN": 1.25, "HSE06": 2.37, "DD-PBE0": 3.21, "HISS": 3.31, "HSE06, relaxed": 2.43}, "charges": [{"charge": "0", "starting_structures": "172", "it_is": "a whole molecule", "its_anions": [{"atom": "O", "its_metals_(and_how_many_O_each_has)": "Zn at 2.07 Å (5 O)", "Bader_charge_e": -1.25}], "hydrogen": [{"nearest_O_Å": 0.975, "next_O_Å": 2.07, "between_those_O_Å": 2.58, "nearest_O's_metals": "Zn at 2.07 Å (5 O)", "other_H_Å": 1.547, "Bader_charge_e": 0.62}, {"nearest_O_Å": 1.005, "next_O_Å": 1.57, "between_those_O_Å": 2.54, "nearest_O's_metals": "Zn at 2.07 Å (5 O)", "other_H_Å": 1.547, "Bader_charge_e": 0.64}], "from_the_chosen_site_Å": 2.37, "film's_change": {"furthest_move": "Zn by 0.86 Å", "move_over_0.5_Å": "1 Zn", "bonds_broken": "1 In–O and 1 Zn–O", "bonds_made": "1 Zn–O"}, "atoms_within_3.5_Å_xyz": "O 0.00 0.00 0.00; H -0.22 -0.62 -0.72; H 0.65 -0.53 0.56; Zn 1.12 1.38 -1.06; O 1.86 -1.45 0.96; O 0.36 0.16 -2.55; O -0.77 1.05 2.30; O 0.13 -2.68 -0.89; O 0.03 2.89 -0.22; Ga -0.93 2.56 1.29; In -2.49 0.06 1.71; O -3.08 -0.19 -0.22; Zn -0.74 -3.00 0.79; O 2.85 1.52 0.18; O -1.88 -1.93 2.00; Ga 1.99 -2.60 -0.74; Zn 3.42 -0.27 0.53; Ga -1.15 0.96 -3.16", "its_own_atoms'_wavenumbers_cm⁻¹": [3586, 2945, 1643, 1023, 762, 559, 348, 296, 224], "formation_energy_eV": {"r²SCAN": -0.51, "HSE06": -0.28, "DD-PBE0": -0.32, "HISS": -0.5, "HSE06, relaxed": -0.26}, "to_add_for_a_free_energy_eV": {"against": "0.01 bar of H₂O", "100 °C": 0.86}, "lowest_form_of_the_other_sort": {"it_is": "two hydroxyls", "its_anions": [{"atom": "O", "its_metals_(and_how_many_O_each_has)": "Zn at 2.16 Å (4 O), In at 2.20 Å (5 O), In at 2.27 Å (6 O)", "Bader_charge_e": -1.3}, {"atom": "O", "its_metals_(and_how_many_O_each_has)": "Zn at 1.90 Å (4 O), Ga at 2.02 Å (6 O)", "Bader_charge_e": -1.32}], "hydrogen": [{"nearest_O_Å": 1.016, "next_O_Å": 1.41, "between_those_O_Å": 2.42, "nearest_O's_metals": "Zn at 1.90 Å (4 O), Ga at 2.02 Å (6 O)", "other_H_Å": 5.566, "Bader_charge_e": 0.63}, {"nearest_O_Å": 1.014, "next_O_Å": 1.57, "between_those_O_Å": 2.56, "nearest_O's_metals": "Zn at 2.16 Å (4 O), In at 2.20 Å (5 O), In at 2.27 Å (6 O)", "other_H_Å": 5.566, "Bader_charge_e": 0.61}], "from_the_chosen_site_Å": 3.56, "film's_change": {"furthest_move": "O by 1.10 Å", "move_over_0.5_Å": "5 O and 2 Zn", "bonds_broken": "3 Zn–O", "bonds_made": "1 In–O and 2 Zn–O"}, "atoms_within_3.5_Å_xyz": "In 0.30 0.34 -0.55; O 0.21 -0.10 1.51; O -1.29 -1.20 -0.55; O 1.91 -1.12 -0.90; O -1.91 1.12 0.90; Ga -1.65 -0.77 1.59; O 1.22 2.14 -0.15; O -0.92 1.28 -1.92; H 2.45 -0.75 -0.12; H -2.79 1.04 0.41; In 1.35 -1.61 2.25; In -2.50 -0.05 -1.88; O 2.86 -0.27 1.32; Zn -0.09 1.20 2.94; Zn 2.66 1.65 0.91; O -0.77 -2.44 2.24; Ga -1.25 -2.75 -1.71", "its_own_atoms'_wavenumbers_cm⁻¹": [2764, 2652, 1369, 1307, 1016, 994, 529, 471, 405, 344, 288, 239], "formation_energy_eV": {"r²SCAN": -0.47, "HSE06": -0.3, "DD-PBE0": -0.34, "HISS": -0.6, "HSE06, relaxed": -0.27}, "to_add_for_a_free_energy_eV": {"against": "0.01 bar of H₂O"}}}], "two_hydroxyls_over_the_whole_molecule_eV": {"r²SCAN": 0.03, "HSE06": -0.02, "DD-PBE0": -0.02, "HISS": -0.1, "HSE06, relaxed": -0.01}, "notes": ["HSE06's relaxation of the perfect film moved an atom by 0.7 Å, so its formation energies may include a change of the film's own."], "note_on_the_runs": "A run of rough relaxations has up to four, with the time of all and the steps of the longest.", "run_times": ["rough r²SCAN relaxations of a search, in our DFT code, 47 runs (161 to 164 atoms): 146 to 1,333 s each on 4 vCPUs (AMD EPYC, Intel Xeon).", "relaxations with a learned potential, and not DFT (164 atoms): 8 s on one shared H100.", "r²SCAN relaxation and single point, in our DFT code, 4 runs (161 to 164 atoms): 196 to 496 s each on 8 vCPUs (AMD EPYC, Intel Xeon).", "single points in HSE06, DD-PBE0, HISS, with the search for lower states, in our DFT code, 2 runs (164 atoms): 50 to 56 s each on one H100.", "HSE06 relaxation and single point, in our DFT code, 2 runs (164 atoms): 33 to 35 s each on one H100.", "r²SCAN force constants by finite differences, in our DFT code, 3 runs (161 to 164 atoms): 345 to 872 s each on 8 vCPUs (AMD EPYC, Intel Xeon).", "the molecule H₂O in each method, with its modes, in our DFT code (3 atoms): 156 s on 8 vCPUs (AMD EPYC).", "rough r²SCAN relaxations of a search, in our DFT code (161 atoms): 46 s on 8 vCPUs (AMD EPYC).", "r²SCAN relaxation and single point, in our DFT code (161 atoms): 18 s on one H200.", "single points in HSE06, DD-PBE0, HISS, with the search for lower states, in our DFT code (161 atoms): 37 s on one H200.", "HSE06 relaxation and single point, in our DFT code (161 atoms): 30 s on one H200.", "single points in r²SCAN, HSE06, DD-PBE0, HISS, with the search for lower states, in our DFT code (161 atoms): 116 s on one H200.", "single points in HSE06, with the search for lower states, in our DFT code (161 atoms): 42 s on one H200."]}